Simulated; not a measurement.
{"formula": "Ca3Co4Ge4", "space_group": "I-43m", "property": "plasma frequency and Fermi velocity", "method": {"name": "r²SCAN", "program": "The DFT code and BoltzTraP2 26.3.1", "known_error": "In our tests on 28 metals, its plasma frequencies missed the measured ones by 13% in the median and were mostly too high, most of all in the magnets Fe and FeSn, at 1.7 and 2.6 times the measured."}, "notes": ["BoltzTraP2 interpolated the bands from 168 irreducible k-points. The sums over the Fermi surface are at 300 K, without spin–orbit coupling. The plasma frequency is Drude's, unscreened. All electrons are taken to have one mean free path λ, which isn't calculated. Correlations that make electrons heavier are left out.", "These are the figures of the magnetic order that is given, and can change much with that order.", "The remaining notes are on the crystal's structure and ground state.", "r²SCAN puts the magnetic metals Cr, Fe and Co too low in energy beside many of their compounds, so one that has been made can seem unstable, most of all where that element is among its competing phases.", "r²SCAN can give a metal moments that are too large, or that the real one lacks, and can choose the wrong order."], "values": {"plasma_frequency_eV": 1.69, "rms_fermi_velocity_1e5_m_per_s": 1.82, "resistivity_times_mean_free_path_1e-16_ohm_m2": 35.3}, "structure": {"cell": {"a": 7.273}, "sites": [["Ca", "6b", 0, 0.5, 0.5], ["Co", "8c", 0.1288, 0.1288, 0.1288], ["Ge", "8c", 0.3105, 0.3105, 0.3105]], "relaxed_in": "r²SCAN", "starting_structure": "a calculated one, made by putting other elements into a structure from the Materials Project or the Crystallography Open Database and relaxing it with the learned potential PET-OMat"}, "ground_state": {"method": "r²SCAN", "program": "dft", "energy_above_hull_meV_per_atom": 19, "magnetic_order": "antiferromagnetic"}, "notes_on_the_results": {"notes": ["On their own k-mesh, these sums have 0.58 states per eV and atom at the Fermi level."]}, "run_times": {"this_property": ["r²SCAN single point with band energies, 7 runs (22 atoms, 256 k-points, spin-polarised): from 36 s (bands at 19 k-points) to 4.5 min (bands at 320 k-points) on 16 vCPUs (AMD EPYC), summing to 16 min.", "BoltzTraP2, band interpolation and Boltzmann transport, 4 runs (22 atoms, 22 bands): from 5 s (70 irreducible k-points) to 9 s (168 irreducible k-points) on 4 vCPUs (AMD EPYC), summing to 30 s.", "Together these used 4.4 vCPU-hours."]}}